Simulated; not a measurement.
{"series": "exchange with a surface group, as the site's atoms change (reaction: Si₂Cl₆(g) + H* → SiCl₃* + SiHCl₃(g); crystal: Si; face: (001)-2×1; cover of the other sites: H)", "what_changes": "the site's atoms", "about": "These values are gathered from the members' own records, and the series may have further members that aren't given here. A pair of members is compared in the methods that have both. The methods disagree on it if two put it in opposite orders, each by more than any stated margin, and it's otherwise too close to tell if one is within that margin. Signs are counted likewise. A percentage is null where the mean size is within the margin. Agreement between methods doesn't show that they're right.", "quantities": [{"quantity": "the adsorption energy, in eV", "methods_and_checks": [{"for": ["at a surface Ge atom next to Ge", "at a surface Si atom"], "about": "Plane-wave PAW DFT on slabs in VASP 6.6.1, with no zero-point terms. A learned potential proposed the structures, r²SCAN+rVV10 converged them, and any other method is a single point on those. This sort of step hasn't been checked against measurements. Where 17 of our saddles' energies from the gas were set against experiments, mostly for small molecules on silicon and metals, r²SCAN+rVV10 was off by 0.38 eV on average (70% of their mean size), and too low in 16. On the same structures the error was 0.30 eV (55%) in rev-vdW-DF2, 0.28 eV (51%) in RPBE. These checks, and any counts of repeated searches, are from calculations in our DFT code, another code. On our DFT code's structures for 81 cases, VASP's barriers and energies differed from that code's by a mean 0.016 eV in r²SCAN+rVV10 (1.4% of their mean size), by 0.009 eV or less in HSE06-D3(BJ) and RPBE (under 1%), and by 0.031 eV in rev-vdW-DF2 (3%). In the 38 quickest of 64 cases that were repeated whole, r²SCAN+rVV10's values differed by a median 0.013 eV (1%). But three of those searches ended with another path or site, and had values up to fourfold, or 1.5 eV, apart. RPBE has no dispersion term, so can put a state that dispersion binds, as it does a large adsorbed molecule, far too high. The methods' agreement is therefore also counted without it."}, {"for": ["at a surface Ge atom next to Si"], "about": "Plane-wave PAW DFT on slabs in VASP 6.6.1, with no zero-point terms. A learned potential proposed the structures, r²SCAN+rVV10 converged them, and any other method is a single point on those. This sort of step hasn't been checked against measurements. Where 17 of our saddles' energies from the gas were set against experiments, mostly for small molecules on silicon and metals, r²SCAN+rVV10 was off by 0.38 eV on average (70% of their mean size), and too low in 16. On the same structures the error was 0.30 eV (55%) in rev-vdW-DF2, 0.28 eV (51%) in RPBE. These checks, and any counts of repeated searches, are from calculations in our DFT code, another code. On our DFT code's structures for 81 cases, VASP's barriers and energies differed from that code's by a mean 0.016 eV in r²SCAN+rVV10 (1.4% of their mean size), by 0.009 eV or less in HSE06-D3(BJ) and RPBE (under 1%), and by 0.031 eV in rev-vdW-DF2 (3%). In the 38 quickest of 64 cases that were repeated whole, r²SCAN+rVV10's values differed by a median 0.013 eV (1%). But three of those searches ended with another path or site, and had values up to fourfold, or 1.5 eV, apart. RPBE has no dispersion term, so can put a state that dispersion binds, as it does a large adsorbed molecule, far too high. The methods' agreement is therefore also counted without it. A value “on a cluster” is a hybrid's on the slab, corrected to the named method on a cluster that is cut from it, and so isn't independent of that hybrid's."}], "members": [{"member": "at a surface Ge atom next to Ge", "r²SCAN+rVV10": -0.48, "HSE06-D3(BJ)": -0.68, "rev-vdW-DF2": -0.48, "RPBE": 0.53}, {"member": "at a surface Ge atom next to Si", "note": "Its own record lists a doubt.", "r²SCAN+rVV10": -0.48, "HSE06-D3(BJ)": -0.68, "rev-vdW-DF2": -0.49, "RPBE": 0.59, "ωB97M-V on a cluster": -0.65}, {"member": "at a surface Si atom", "r²SCAN+rVV10": -0.48, "HSE06-D3(BJ)": -0.69, "rev-vdW-DF2": -0.51, "RPBE": 0.55}], "agreement": {"margin": 0.03, "all methods but RPBE and ωB97M-V on a cluster": {"on_each_member's_sign": {"agree": 3, "disagree": 0}, "on_each_pair's_order": {"agree": 0, "disagree": 0, "too_close_to_tell": 3}}, "all methods": {"on_each_member's_sign": {"agree": 0, "disagree": 3}, "on_each_pair's_order": {"agree": 0, "disagree": 0, "too_close_to_tell": 3}}, "HSE06-D3(BJ) against r²SCAN+rVV10": {"on_each_member's_sign": {"agree": 3, "disagree": 0}, "on_each_pair's_order": {"agree": 0, "disagree": 0, "too_close_to_tell": 3}, "mean_difference": -0.203, "mean_absolute_difference_as_percent_of_the_mean_size": 42.4, "mean_absolute_difference_in_changes_between_members_as_percent_of_their_mean_size": null}, "rev-vdW-DF2 against r²SCAN+rVV10": {"on_each_member's_sign": {"agree": 3, "disagree": 0}, "on_each_pair's_order": {"agree": 0, "disagree": 0, "too_close_to_tell": 3}, "mean_difference": -0.0133, "mean_absolute_difference_as_percent_of_the_mean_size": 2.8, "mean_absolute_difference_in_changes_between_members_as_percent_of_their_mean_size": null}, "RPBE against r²SCAN+rVV10": {"on_each_member's_sign": {"agree": 0, "disagree": 3}, "on_each_pair's_order": {"agree": 0, "disagree": 0, "too_close_to_tell": 3}, "mean_difference": 1.04, "mean_absolute_difference_as_percent_of_the_mean_size": 216.0, "mean_absolute_difference_in_changes_between_members_as_percent_of_their_mean_size": null}}}, {"quantity": "the reaction energy, in eV", "methods_and_checks": [{"for": ["at a surface Ge atom next to Ge", "at a surface Si atom"], "about": "Plane-wave PAW DFT on slabs in VASP 6.6.1, with no zero-point terms. A learned potential proposed the structures, r²SCAN+rVV10 converged them, and any other method is a single point on those. This sort of step hasn't been checked against measurements. Where 17 of our saddles' energies from the gas were set against experiments, mostly for small molecules on silicon and metals, r²SCAN+rVV10 was off by 0.38 eV on average (70% of their mean size), and too low in 16. On the same structures the error was 0.30 eV (55%) in rev-vdW-DF2, 0.28 eV (51%) in RPBE. These checks, and any counts of repeated searches, are from calculations in our DFT code, another code. On our DFT code's structures for 81 cases, VASP's barriers and energies differed from that code's by a mean 0.016 eV in r²SCAN+rVV10 (1.4% of their mean size), by 0.009 eV or less in HSE06-D3(BJ) and RPBE (under 1%), and by 0.031 eV in rev-vdW-DF2 (3%). In the 38 quickest of 64 cases that were repeated whole, r²SCAN+rVV10's values differed by a median 0.013 eV (1%). But three of those searches ended with another path or site, and had values up to fourfold, or 1.5 eV, apart. RPBE has no dispersion term, so can put a state that dispersion binds, as it does a large adsorbed molecule, far too high. The methods' agreement is therefore also counted without it."}, {"for": ["at a surface Ge atom next to Si"], "about": "Plane-wave PAW DFT on slabs in VASP 6.6.1, with no zero-point terms. A learned potential proposed the structures, r²SCAN+rVV10 converged them, and any other method is a single point on those. This sort of step hasn't been checked against measurements. Where 17 of our saddles' energies from the gas were set against experiments, mostly for small molecules on silicon and metals, r²SCAN+rVV10 was off by 0.38 eV on average (70% of their mean size), and too low in 16. On the same structures the error was 0.30 eV (55%) in rev-vdW-DF2, 0.28 eV (51%) in RPBE. These checks, and any counts of repeated searches, are from calculations in our DFT code, another code. On our DFT code's structures for 81 cases, VASP's barriers and energies differed from that code's by a mean 0.016 eV in r²SCAN+rVV10 (1.4% of their mean size), by 0.009 eV or less in HSE06-D3(BJ) and RPBE (under 1%), and by 0.031 eV in rev-vdW-DF2 (3%). In the 38 quickest of 64 cases that were repeated whole, r²SCAN+rVV10's values differed by a median 0.013 eV (1%). But three of those searches ended with another path or site, and had values up to fourfold, or 1.5 eV, apart. RPBE has no dispersion term, so can put a state that dispersion binds, as it does a large adsorbed molecule, far too high. The methods' agreement is therefore also counted without it. A value “on a cluster” is a hybrid's on the slab, corrected to the named method on a cluster that is cut from it, and so isn't independent of that hybrid's."}], "members": [{"member": "at a surface Ge atom next to Ge", "r²SCAN+rVV10": -0.65, "HSE06-D3(BJ)": -0.79, "rev-vdW-DF2": -0.65, "RPBE": -0.14}, {"member": "at a surface Ge atom next to Si", "note": "Its own record lists a doubt.", "r²SCAN+rVV10": -0.64, "HSE06-D3(BJ)": -0.79, "rev-vdW-DF2": -0.65, "RPBE": -0.14, "ωB97M-V on a cluster": -0.83}, {"member": "at a surface Si atom", "r²SCAN+rVV10": -0.5, "HSE06-D3(BJ)": -0.67, "rev-vdW-DF2": -0.52, "RPBE": -0.05}], "agreement": {"margin": 0.03, "all methods but RPBE and ωB97M-V on a cluster": {"on_each_member's_sign": {"agree": 3, "disagree": 0}, "on_each_pair's_order": {"agree": 2, "disagree": 0, "too_close_to_tell": 1}}, "all methods": {"on_each_member's_sign": {"agree": 3, "disagree": 0}, "on_each_pair's_order": {"agree": 2, "disagree": 0, "too_close_to_tell": 1}}, "HSE06-D3(BJ) against r²SCAN+rVV10": {"on_each_member's_sign": {"agree": 3, "disagree": 0}, "on_each_pair's_order": {"agree": 2, "disagree": 0, "too_close_to_tell": 1}, "mean_difference": -0.153, "mean_absolute_difference_as_percent_of_the_mean_size": 25.7, "mean_absolute_difference_in_changes_between_members_as_percent_of_their_mean_size": 20.0}, "rev-vdW-DF2 against r²SCAN+rVV10": {"on_each_member's_sign": {"agree": 3, "disagree": 0}, "on_each_pair's_order": {"agree": 2, "disagree": 0, "too_close_to_tell": 1}, "mean_difference": -0.01, "mean_absolute_difference_as_percent_of_the_mean_size": 1.7, "mean_absolute_difference_in_changes_between_members_as_percent_of_their_mean_size": 13.3}, "RPBE against r²SCAN+rVV10": {"on_each_member's_sign": {"agree": 3, "disagree": 0}, "on_each_pair's_order": {"agree": 2, "disagree": 0, "too_close_to_tell": 1}, "mean_difference": 0.487, "mean_absolute_difference_as_percent_of_the_mean_size": 81.6, "mean_absolute_difference_in_changes_between_members_as_percent_of_their_mean_size": 40.0}}}]}